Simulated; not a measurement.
{"material": "Ni₂In on AlAs(110)", "family": "metallic compounds on III–V and II–VI semiconductors", "design": {"semiconductor": "AlAs", "face": "(110)", "contact": "Ni2In"}, "name": "Ni₂In on AlAs(110)", "semiconductor": "AlAs", "semiconductor_face": "(110)", "contact": "Ni2In", "contact_structure": "relaxed from COD 7063465", "contact_space_group": "P6_3/mmc", "spin": "none, so any magnetic order is left out", "terminating_element": null, "segregated_element": null, "method": "Periodic cells of alternating semiconductor and contact, each with two interfaces and its own orientation of the contact, which takes the strain. The learned potential PET-MAD chose each cell's endings and arrangement. Our DFT code then relaxed all but the semiconductor's middle in r²SCAN (PAW, 480 eV). A barrier joins r²SCAN's Fermi level to the bulk's HSE06 band edges through the electrostatic potential in that middle, with spin–orbit coupling in the valence edge. It and the interface energy are means of the cell's two interfaces. The interface energy is against the bulk semiconductor and a bulk supercell of the strained contact that is free to distort, at the chemical potentials given, which are in the middle of any range that is left free, and against the pure element for any added atoms. That supercell has the area in which the cell was searched, and is at least 8 Å thick. The interface energy with no reservoir has each cell at the potentials that favour it least, of those that the two crystals allow. A relaxation has settled once its forces are under 0.12 eV/Å and the next step promises under 0.03 eV, or once they are under 0.35 eV/Å and two steps have gained under 0.03 eV.", "check_against_measurements": {"summary": "This method failed its comparison with measurements on such contacts. Against 47 published barriers of cleanly laid contacts on III–V crystals, nearly all pure metals and two on an antimony-covered face, it was 0.30 eV off (root mean square), and 0.19 eV too low on average. The difference between two contacts on one crystal was 0.22 eV off, which is worse than the 0.17 eV of predicting none, though the difference between two semiconductors under one metal did beat that. These compounds, the ordered alloys and interface energies are unchecked. So these values are this method's, and aren't known to be a real contact's.", "properties": {}}, "notes": ["arsenic's chemical potential is against its layers as r²SCAN relaxed them, which lie much further apart than in grey arsenic", "every interface is clean and at 0 K; the search lets the outer 3 to 4 Å of each crystal mix, which for a reactive metal can take up most or all of the contact, as that may be only 11 Å thick", "the search is short and can miss the lowest arrangement, and the barriers have no image lowering or band bending", "the k-mesh is shifted to leave out the zone's centre, so states at a band's very edge aren't sampled; a negative barrier means that the Fermi level lies in the band, and its size is rough", "VASP supplied the band edges' small steps from the k-mesh to the true extrema, and the spin–orbit shift"], "caution": "Some of these results are doubtful; see the notes after them.", "electron_barrier_eV": 0.94, "hole_barrier_eV": 1.06, "hse06_band_gap_eV": 1.99, "interface_energy_J_per_m2": 0.81, "interface_energy_with_no_reservoir_J_per_m2": 0.81, "values_are": "means over the cells", "cells_without_a_result": 0, "barrier_standard_error_eV": 0.14, "barrier_standard_error_is": "from the 0.14 eV by which such a contact's cells usually scatter", "chemical_potentials_against_the_elements_eV": {"Al": -0.63, "As": -0.63, "Ni": -0.01, "In": -0.02}, "cells": [{"contact_face": "(10-10)", "contact_strains_percent": [4.0, -0.9], "area_angstrom2": 91.1, "formula": "Al52As52In33Ni75", "electron_barrier_eV": 0.94, "hole_barrier_eV": 1.06, "interface_energy_J_per_m2": 0.81, "rough_electron_barriers_at_the_semiconductors_upper_and_lower_faces_from_the_field_in_its_middle_eV": [0.84, 1.03], "k_mesh": [4, 2, 1], "largest_force_eV_per_angstrom": 0.063, "relaxation_settled": true, "thickest_mixed_layer_angstrom": 2.4, "contact_atoms": 108, "contact_atoms_over_3.6_angstrom_from_the_semiconductors": 67, "structure_from_the_learned_potential": {"lattice_angstrom": [[4.014, 5.676, 0.0], [-12.041, 5.676, 0.0], [2.639, 1.277, 41.881]], "species": ["In", "In", "In", "Ni", "In", "Ni", "Ni", "Ni", "Ni", "In", "Ni", "In", "In", "Ni", "Ni", "Ni", "Ni", "Al", "Ni", "Ni", "Ni", "Ni", "Ni", "In", "As", "Al", "Al", "Ni", "Al", "As", "As", "As", "Ni", "In", "As", "As", "As", "As", "Al", "Al", "Al", "Al", "Al", "Al", "Al", "Al", "As", "As", "As", "As", "Al", "As", "Al", "As", "Al", "As", "Al", "As", "Al", "As", "Al", "As", "Al", "As", "Al", "As", "Al", "As", "Al", "As", "Al", "As", "Al", "As", "Al", "As", "Al", "As", "Al", "As", "Al", "As", "Al", "As", "Al", "As", "Al", "As", "Al", "As", "Al", "As", "Al", "As", "Al", "As", "Al", "As", "Al", "As", "Al", "As", "Al", "As", "Al", "As", "As", "As", "As", "As", "Al", "Al", "Al", "Al", "Al", "Al", "Al", "Al", "As", "As", "As", "As", "Ni", "As", "Ni", "As", "As", "As", "Ni", "Al", "Al", "Al", "Ni", "Al", "Ni", "In", "Ni", "Ni", "Ni", "Ni", "Ni", "Ni", "Ni", "In", "In", "Ni", "In", "Ni", "Ni", "Ni", "Ni", "In", "Ni", "In", "In", "In", "Ni", "Ni", "Ni", "Ni", "Ni", "Ni", "Ni", "Ni", "In", "In", "In", "In", "Ni", "Ni", "Ni", "Ni", "Ni", "Ni", "Ni", "Ni", "In", "In", "In", "In", "Ni", "Ni", "Ni", "Ni", "Ni", "Ni", "Ni", "Ni", "In", "In", "In", "In", "Ni", "Ni", "Ni", "Ni", "Ni", "Ni", "Ni", "Ni", "In", "In", "In", "In", "Ni", "Ni", "Ni", "Ni", "Ni", "Ni", "Ni", "Ni"], "cartesian_positions_angstrom": [[-3.536, 7.658, -16.544], [-2.336, 3.38, -16.279], [2.788, 4.684, -15.999], [-6.194, 6.729, -16.247], [-8.096, 5.034, -15.529], [-10.554, 5.828, -16.03], [-0.017, 4.926, -15.783], [-0.606, 7.445, -15.776], [-8.644, 7.631, -15.522], [-5.124, 4.544, -15.331], [-2.368, 5.767, -15.17], [-6.391, 9.009, -15.051], [0.694, 2.465, -15.006], [1.888, 6.928, -14.933], [-4.522, 6.877, -14.151], [-7.002, 6.659, -13.834], [3.902, 5.958, -13.948], [-2.193, 7.871, -13.996], [-1.382, 3.869, -13.769], [-3.783, 2.944, -13.72], [2.031, 4.364, -13.387], [-4.083, 9.145, -13.348], [-9.758, 5.548, -13.495], [-0.059, 6.091, -13.507], [-3.247, 5.117, -13.09], [-8.82, 7.938, -13.106], [-1.569, 1.781, -12.596], [1.079, 1.781, -12.299], [-5.838, 7.968, -12.265], [-7.824, 5.327, -12.171], [-7.718, 10.22, -12.222], [0.173, 3.866, -11.938], [-3.377, 7.137, -11.969], [-5.507, 3.521, -11.62], [-10.071, 7.246, -10.084], [-2.05, 1.313, -10.146], [-2.039, 6.909, -10.036], [-5.977, 7.267, -9.908], [0.01, 5.497, -10.024], [-7.969, 11.386, -10.013], [-4.229, 5.557, -10.092], [-8.041, 5.95, -9.831], [-2.031, 2.766, -8.104], [-2.009, 8.448, -8.064], [-10.054, 8.544, -8.026], [-5.986, 8.633, -7.931], [-7.966, 4.289, -8.04], [-8.034, 9.95, -8.021], [-4.022, 4.204, -8.033], [-0.047, 4.206, -7.975], [-8.028, 5.676, -6.021], [-6.021, 7.095, -6.021], [-4.014, 5.676, -6.021], [-2.007, 7.095, -6.021], [-12.041, 5.676, -6.021], [-10.034, 7.095, -6.021], [0.0, 5.676, -6.021], [-2.007, 1.419, -6.021], [-6.021, 8.514, -4.014], [-8.028, 4.257, -4.014], [-6.021, 2.838, -4.014], [-4.014, 4.257, -4.014], [-10.034, 8.514, -4.014], [-8.028, 9.934, -4.014], [-2.007, 2.838, -4.014], [0.0, 4.257, -4.014], [-8.028, 5.676, -2.007], [-6.021, 7.095, -2.007], [-4.014, 5.676, -2.007], [-2.007, 7.095, -2.007], [0.0, 0.0, -2.007], [-10.034, 7.095, -2.007], [0.0, 5.676, -2.007], [-2.007, 1.419, -2.007], [-6.021, 8.514, 0.0], [-8.028, 4.257, 0.0], [-6.021, 2.838, 0.0], [-4.014, 4.257, 0.0], [-10.034, 8.514, 0.0], [-8.028, 9.934, 0.0], [-2.007, 2.838, 0.0], [0.0, 4.257, 0.0], [-8.028, 5.676, 2.007], [-6.021, 7.095, 2.007], [-4.014, 5.676, 2.007], [-2.007, 7.095, 2.007], [-12.041, 5.676, 2.007], [-10.034, 7.095, 2.007], [0.0, 5.676, 2.007], [-2.007, 1.419, 2.007], [-6.021, 8.514, 4.014], [-8.028, 4.257, 4.014], [-6.021, 2.838, 4.014], [-4.014, 4.257, 4.014], [2.007, 2.838, 4.014], [-8.028, 9.934, 4.014], [-2.007, 2.838, 4.014], [0.0, 4.257, 4.014], [-8.028, 5.676, 6.021], [-6.021, 7.095, 6.021], [-4.014, 5.676, 6.021], [-2.007, 7.095, 6.021], [-12.041, 5.676, 6.021], [-10.034, 7.095, 6.021], [0.0, 5.676, 6.021], [-2.007, 1.419, 6.021], [-0.019, 4.207, 7.965], [-4.042, 4.259, 8.016], [-8.014, 9.886, 7.987], [-8.011, 4.276, 8.088], [-10.028, 8.535, 7.969], [-2.017, 8.516, 8.031], [-2.054, 2.822, 8.052], [-5.985, 8.485, 8.1], [-8.084, 11.392, 9.881], [0.018, 5.691, 9.852], [-4.052, 5.635, 10.038], [-7.961, 5.794, 10.044], [-10.066, 7.106, 9.923], [-2.021, 7.115, 10.157], [-2.009, 1.53, 10.135], [-5.979, 7.271, 10.296], [-1.993, 5.123, 11.666], [-4.102, 3.843, 11.811], [-0.005, 7.182, 11.789], [0.298, 4.638, 12.139], [-7.641, 10.376, 12.08], [-7.774, 4.534, 12.217], [-5.988, 8.756, 12.255], [-10.668, 7.754, 12.219], [-1.777, 2.587, 12.767], [-2.293, 7.269, 12.816], [-9.658, 5.663, 12.937], [-8.097, 7.749, 13.149], [-5.773, 3.978, 13.442], [-5.232, 6.483, 13.282], [2.416, 4.033, 13.002], [1.381, 6.176, 13.644], [-0.106, 0.841, 13.544], [-3.246, 4.679, 13.743], [-4.019, 8.633, 13.798], [-0.956, 5.571, 13.932], [-7.488, 5.696, 14.374], [-0.206, 8.015, 14.955], [0.588, 3.156, 14.95], [-2.969, 6.761, 15.076], [-5.952, 9.995, 15.076], [-1.574, 1.816, 15.349], [-4.841, 5.051, 15.544], [-5.429, 7.466, 15.617], [-11.175, 6.512, 16.082], [3.01, 4.832, 15.334], [0.577, 5.714, 15.983], [-3.036, 9.212, 16.083], [-2.044, 4.545, 16.153], [-8.341, 7.45, 16.045], [-7.453, 9.937, 17.287], [-0.469, 2.701, 17.421], [-1.418, 7.057, 17.186], [-6.499, 5.886, 17.206], [1.939, 3.375, 17.292], [-2.962, 2.129, 17.36], [-3.873, 6.533, 17.309], [-9.013, 5.185, 17.313], [-5.634, 8.321, 18.112], [-10.807, 6.635, 18.606], [0.273, 5.346, 18.511], [-4.637, 4.144, 18.08], [-8.252, 7.456, 18.552], [2.718, 6.036, 17.535], [-2.056, 4.086, 18.702], [-2.904, 8.573, 18.538], [-6.222, 10.138, 19.782], [0.71, 3.176, 19.688], [-0.391, 7.733, 19.384], [-5.287, 6.227, 19.436], [-8.834, 9.77, 19.463], [-1.676, 1.855, 19.784], [-2.655, 6.382, 19.725], [-7.68, 5.17, 19.558], [0.124, 0.252, 21.143], [-0.974, 4.524, 20.934], [-5.94, 3.486, 20.749], [-7.038, 7.688, 20.626], [1.53, 5.25, 21.112], [-3.465, 3.984, 20.774], [-4.419, 8.384, 20.583], [-9.463, 6.764, 20.926], [-6.164, 9.598, 22.23], [0.81, 2.76, 22.201], [-0.238, 7.261, 21.892], [-5.324, 6.172, 21.955], [-8.722, 9.123, 21.89], [-1.587, 1.659, 22.304], [-2.617, 5.898, 22.21], [-7.734, 4.86, 22.053], [-10.719, 6.177, 23.336], [0.106, 5.094, 23.112], [-4.762, 3.921, 22.885], [-5.667, 7.705, 24.186], [2.777, 5.236, 23.623], [-2.182, 3.845, 23.545], [-3.162, 8.313, 23.089], [-8.196, 7.03, 23.282], [-0.369, 2.079, 24.51], [-1.454, 6.562, 24.303], [-6.487, 5.177, 24.242], [-7.461, 9.335, 24.497], [-2.969, 1.453, 24.388], [-3.947, 5.855, 24.258], [-8.905, 4.452, 24.43], [2.058, 2.708, 24.723]]}, "structure_relaxed_in_r2scan": {"lattice_angstrom": [[4.014, 5.676, 0.0], [-12.041, 5.676, 0.0], [2.622, 1.275, 41.874]], "species": ["In", "In", "In", "Ni", "In", "Ni", "Ni", "Ni", "Ni", "In", "Ni", "In", "In", "Ni", "Ni", "Ni", "Ni", "Al", "Ni", "Ni", "Ni", "Ni", "Ni", "In", "As", "Al", "Al", "Ni", "Al", "As", "As", "As", "Ni", "In", "As", "As", "As", "As", "Al", "Al", "Al", "Al", "Al", "Al", "Al", "Al", "As", "As", "As", "As", "Al", "As", "Al", "As", "Al", "As", "Al", "As", "Al", "As", "Al", "As", "Al", "As", "Al", "As", "Al", "As", "Al", "As", "Al", "As", "Al", "As", "Al", "As", "Al", "As", "Al", "As", "Al", "As", "Al", "As", "Al", "As", "Al", "As", "Al", "As", "Al", "As", "Al", "As", "Al", "As", "Al", "As", "Al", "As", "Al", "As", "Al", "As", "Al", "As", "As", "As", "As", "As", "Al", "Al", "Al", "Al", "Al", "Al", "Al", "Al", "As", "As", "As", "As", "Ni", "As", "Ni", "As", "As", "As", "Ni", "Al", "Al", "Al", "Ni", "Al", "Ni", "In", "Ni", "Ni", "Ni", "Ni", "Ni", "Ni", "Ni", "In", "In", "Ni", "In", "Ni", "Ni", "Ni", "Ni", "In", "Ni", "In", "In", "In", "Ni", "Ni", "Ni", "Ni", "Ni", "Ni", "Ni", "Ni", "In", "In", "In", "In", "Ni", "Ni", "Ni", "Ni", "Ni", "Ni", "Ni", "Ni", "In", "In", "In", "In", "Ni", "Ni", "Ni", "Ni", "Ni", "Ni", "Ni", "Ni", "In", "In", "In", "In", "Ni", "Ni", "Ni", "Ni", "Ni", "Ni", "Ni", "Ni", "In", "In", "In", "In", "Ni", "Ni", "Ni", "Ni", "Ni", "Ni", "Ni", "Ni"], "cartesian_positions_angstrom": [[-3.527, 7.709, -16.505], [-2.33, 3.394, -16.258], [2.786, 4.706, -16.001], [-6.156, 6.738, -16.246], [-8.136, 5.082, -15.56], [-10.642, 5.814, -16.026], [-0.01, 4.934, -15.779], [-0.591, 7.46, -15.793], [-8.639, 7.677, -15.546], [-5.134, 4.543, -15.326], [-2.384, 5.782, -15.188], [-6.397, 9.008, -15.059], [0.705, 2.482, -15.001], [1.909, 6.953, -14.934], [-4.533, 6.885, -14.156], [-6.999, 6.64, -13.83], [3.884, 5.977, -13.933], [-2.173, 7.884, -13.998], [-1.394, 3.902, -13.742], [-3.79, 2.961, -13.702], [2.023, 4.347, -13.431], [-4.125, 9.152, -13.423], [-9.765, 5.516, -13.464], [-0.038, 6.102, -13.517], [-3.259, 5.146, -13.099], [-8.811, 7.95, -13.135], [-1.563, 1.81, -12.587], [1.107, 1.783, -12.299], [-5.854, 7.995, -12.265], [-7.765, 5.274, -12.186], [-7.705, 10.227, -12.23], [0.189, 3.867, -11.944], [-3.363, 7.178, -11.993], [-5.458, 3.512, -11.6], [-10.082, 7.198, -10.084], [-2.038, 1.308, -10.144], [-2.039, 6.897, -10.029], [-5.981, 7.255, -9.915], [0.022, 5.497, -10.032], [-7.98, 11.348, -9.999], [-4.222, 5.547, -10.095], [-8.034, 5.912, -9.853], [-2.03, 2.77, -8.102], [-1.995, 8.449, -8.063], [-10.063, 8.527, -8.037], [-5.986, 8.62, -7.94], [-7.964, 4.281, -8.032], [-8.041, 9.929, -8.002], [-4.018, 4.211, -8.018], [-0.042, 4.21, -7.975], [-8.028, 5.676, -6.021], [-6.021, 7.095, -6.021], [-4.014, 5.676, -6.021], [-2.007, 7.095, -6.021], [-12.041, 5.676, -6.021], [-10.034, 7.095, -6.021], [0.0, 5.676, -6.021], [-2.007, 1.419, -6.021], [-6.021, 8.514, -4.014], [-8.028, 4.257, -4.014], [-6.021, 2.838, -4.014], [-4.014, 4.257, -4.014], [-10.034, 8.514, -4.014], [-8.028, 9.934, -4.014], [-2.007, 2.838, -4.014], [0.0, 4.257, -4.014], [-8.028, 5.676, -2.007], [-6.021, 7.095, -2.007], [-4.014, 5.676, -2.007], [-2.007, 7.095, -2.007], [0.0, 0.0, -2.007], [-10.034, 7.095, -2.007], [0.0, 5.676, -2.007], [-2.007, 1.419, -2.007], [-6.021, 8.514, 0.0], [-8.028, 4.257, 0.0], [-6.021, 2.838, 0.0], [-4.014, 4.257, 0.0], [-10.034, 8.514, 0.0], [-8.028, 9.934, 0.0], [-2.007, 2.838, 0.0], [0.0, 4.257, 0.0], [-8.028, 5.676, 2.007], [-6.021, 7.095, 2.007], [-4.014, 5.676, 2.007], [-2.007, 7.095, 2.007], [-12.041, 5.676, 2.007], [-10.034, 7.095, 2.007], [0.0, 5.676, 2.007], [-2.007, 1.419, 2.007], [-6.021, 8.514, 4.014], [-8.028, 4.257, 4.014], [-6.021, 2.838, 4.014], [-4.014, 4.257, 4.014], [2.007, 2.838, 4.014], [-8.028, 9.934, 4.014], [-2.007, 2.838, 4.014], [0.0, 4.257, 4.014], [-8.028, 5.676, 6.021], [-6.021, 7.095, 6.021], [-4.014, 5.676, 6.021], [-2.007, 7.095, 6.021], [-12.041, 5.676, 6.021], [-10.034, 7.095, 6.021], [0.0, 5.676, 6.021], [-2.007, 1.419, 6.021], [-0.023, 4.203, 7.959], [-4.047, 4.256, 8.017], [-8.018, 9.887, 7.979], [-8.009, 4.276, 8.085], [-10.032, 8.532, 7.978], [-2.019, 8.501, 8.041], [-2.059, 2.818, 8.06], [-5.988, 8.492, 8.103], [-8.083, 11.378, 9.887], [0.017, 5.683, 9.846], [-4.068, 5.629, 10.043], [-7.967, 5.779, 10.06], [-10.072, 7.094, 9.918], [-2.029, 7.089, 10.149], [-2.015, 1.511, 10.13], [-5.989, 7.262, 10.284], [-1.961, 5.127, 11.634], [-4.088, 3.852, 11.821], [-0.031, 7.193, 11.769], [0.333, 4.655, 12.158], [-7.642, 10.37, 12.088], [-7.784, 4.554, 12.243], [-6.001, 8.74, 12.255], [-10.681, 7.773, 12.215], [-1.782, 2.597, 12.769], [-2.279, 7.266, 12.827], [-9.687, 5.677, 12.942], [-8.126, 7.758, 13.176], [-5.758, 3.998, 13.466], [-5.256, 6.493, 13.332], [2.426, 4.034, 13.023], [1.376, 6.188, 13.647], [-0.122, 0.842, 13.537], [-3.232, 4.716, 13.742], [-4.001, 8.62, 13.79], [-0.959, 5.517, 13.917], [-7.543, 5.691, 14.368], [-0.216, 8.005, 14.938], [0.577, 3.145, 14.936], [-2.87, 6.788, 15.102], [-5.956, 9.978, 15.052], [-1.587, 1.816, 15.37], [-4.792, 5.049, 15.57], [-5.364, 7.492, 15.669], [-11.153, 6.498, 16.073], [2.997, 4.835, 15.35], [0.537, 5.689, 15.993], [-3.013, 9.234, 16.073], [-2.046, 4.533, 16.155], [-8.335, 7.468, 16.036], [-7.452, 9.916, 17.273], [-0.462, 2.693, 17.417], [-1.397, 7.048, 17.209], [-6.484, 5.896, 17.192], [1.939, 3.367, 17.301], [-2.967, 2.118, 17.365], [-3.85, 6.533, 17.308], [-9.025, 5.188, 17.285], [-5.627, 8.319, 18.14], [-10.81, 6.63, 18.59], [0.272, 5.332, 18.525], [-4.627, 4.142, 18.079], [-8.263, 7.473, 18.55], [2.723, 6.024, 17.558], [-2.054, 4.075, 18.699], [-2.888, 8.558, 18.54], [-6.203, 10.153, 19.773], [0.725, 3.154, 19.706], [-0.394, 7.744, 19.396], [-5.271, 6.21, 19.437], [-8.829, 9.78, 19.469], [-1.689, 1.846, 19.787], [-2.644, 6.376, 19.741], [-7.672, 5.175, 19.52], [0.134, 0.266, 21.112], [-0.976, 4.507, 20.931], [-5.947, 3.5, 20.756], [-7.041, 7.658, 20.651], [1.518, 5.247, 21.104], [-3.479, 4.007, 20.793], [-4.409, 8.38, 20.595], [-9.463, 6.769, 20.919], [-6.181, 9.599, 22.205], [0.814, 2.754, 22.213], [-0.226, 7.27, 21.904], [-5.302, 6.162, 21.95], [-8.735, 9.11, 21.889], [-1.573, 1.678, 22.297], [-2.575, 5.91, 22.235], [-7.772, 4.89, 22.002], [-10.731, 6.16, 23.325], [0.066, 5.086, 23.109], [-4.775, 3.915, 22.904], [-5.646, 7.751, 24.144], [2.752, 5.242, 23.604], [-2.21, 3.836, 23.552], [-3.164, 8.353, 23.085], [-8.193, 7.025, 23.285], [-0.372, 2.077, 24.512], [-1.456, 6.6, 24.325], [-6.499, 5.181, 24.225], [-7.48, 9.335, 24.476], [-2.969, 1.438, 24.386], [-3.954, 5.864, 24.262], [-8.93, 4.487, 24.409], [2.061, 2.74, 24.687]]}}], "notes_on_the_results": {"notes": ["at this strain the contact's ideal crystal is unstable, and distorts in the cell as it does in the bulk; the interface energy is rough, since a thin film needn't distort just as that bulk does, and each 0.03 eV an atom between them is worth about 0.3 J/m², or 35% of the interface energy", "in its cell the two crystals have mixed, so the interface isn't abrupt: the barrier there is that of the mixed layer found, and not of the contact's own crystal and face, and the interface energy includes the heat of that reaction, as far as this thin cell and short search let it go"]}, "run_times": ["structure search with the learned potential PET-MAD (212 atoms): 793 s on 16 vCPUs (AMD EPYC).", "r²SCAN relaxation in our DFT code (212 atoms): 189 s on 60 vCPUs (AMD EPYC).", "r²SCAN single point in our DFT code (212 atoms): 461 s on 60 vCPUs (AMD EPYC).", "relaxation of the strained bulk contact with the learned potential PET-MAD (6 atoms): 18 s on 4 vCPUs (AMD EPYC).", "relaxations of a shaken bulk supercell with the learned potential PET-MAD (96 atoms): 84 s on 16 vCPUs (Intel Xeon).", "r²SCAN relaxation of a bulk supercell of the contact in our DFT code (96 atoms): 109 s on 16 vCPUs (AMD EPYC).", "r²SCAN single point of a bulk supercell of the contact in our DFT code, 2 runs (96 atoms): 77 to 81 s each on 32 vCPUs (AMD EPYC, Intel Xeon).", "r²SCAN single points of the bulk references in our DFT code (6 atoms): 6 s on 16 vCPUs (Intel Xeon)."]}